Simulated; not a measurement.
{"formula": "LiTl2PuBr6", "space_group": "P2_1/c", "property": "relaxed structure and formation energy", "method": {"name": "r²SCAN+U (U = 1 eV on Pu)", "program": "dft", "known_error": "On 18 oxides and halides of Np and Pu in our tests, each left out of the fit of its elements' energies, it missed measured formation enthalpies by 0.04 eV per atom on average, but, partly against estimated enthalpies, it put some halides 0.05 to 0.27 too low."}, "notes": ["A learned potential took the relaxation's first steps, and DFT finished it. No distortion of lower symmetry was looked for, except any that an order of spins or orbitals brings, so the crystal may be unstable against one.", "The values with spin–orbit coupling rest on a further run, with no atom moved and the spins started along c. All the others leave it out.", "The hull is built from a list of measured and predicted phases of these elements, in the same method. Most of those were relaxed by a learned potential and then loosely by DFT, which in a few left the potential's cell as it was.", "The energies of the metals with a U, and of O₂, F₂ and Cl₂, each have a shift that is fitted to measured formation enthalpies.", "The density takes Pu's mass number as 244.", "A label such as Br1 counts that element's sites, in the structure's order.", "The formation energy is relative to bcc Li, hcp Tl, Pu's fitted energy and solid Br₂.", "Our list of phases has no other structure of this formula, so none was compared.", "The moments on plutonium are the spins alone, without the orbital moment, which opposes the spin and is usually as large or larger. The real moments on plutonium, and their order, may be quite different, or they may vanish. With five 5f electrons plutonium's real moment is about 1 μB at most, and with six it is zero, so a larger spin here doesn't mean a larger real moment.", "Plutonium has no stable isotope, so this crystal is radioactive.", "The formation energy isn't corrected for spin–orbit coupling.", "In our tests on NpO₂ and PuO₂, the gap in r²SCAN+U was 0.9 to 1.4 eV too narrow (against the measured gaps in McCleskey et al., J. Appl. Phys. 113, 013515, 2013).", "With spin–orbit coupling a gap in r²SCAN+U is usually too narrow, so it needn't be nearer the real one than the gap without.", "r²SCAN+U can choose the wrong magnetic order, or give one to a crystal that really has none."], "caution": "Some of these results are doubtful; see the notes after them.", "structure": {"cell": {"a": 7.538, "b": 7.937, "c": 13.147, "beta": 124.36}, "sites": [["Li", "2a", 0, 0, 0], ["Tl", "4e", 0.2226, 0.0761, 0.7465], ["Pu", "2d", 0.5, 0, 0.5], ["Br", "4e", 0.1433, 0.2035, 0.4544], ["Br", "4e", 0.2584, 0.6958, 0.4546], ["Br", "4e", 0.3369, 0.0167, 0.2434]], "relaxed_in": "r²SCAN+U (U = 1 eV on Pu)", "before_relaxation": {"source": "a calculated one from the Alexandria database", "space_group": "P2_1/c", "cell": {"a": 7.587, "b": 8.013, "c": 13.237, "beta": 124.54}, "sites": [["Li", "2a", 0, 0, 0], ["Tl", "4e", 0.2255, 0.0731, 0.7482], ["Pu", "2d", 0.5, 0, 0.5], ["Br", "4e", 0.1491, 0.2048, 0.4527], ["Br", "4e", 0.2579, 0.6995, 0.457], ["Br", "4e", 0.335, 0.0206, 0.244]]}}, "values": {"formation_energy_eV_per_atom": -1.545, "energy_above_hull_meV_per_atom": 28, "band_gap_eV": 1.99, "gap_is_direct": true, "least_direct_gap_eV": 1.99, "density_g_per_cm3": 5.83, "volume_Å3_per_atom": 32.47, "magnetic_order": "ferromagnetic", "kind_of_order_is_decided_in_this_method": false, "net_moment_μB_per_formula_unit": 5.0, "band_gap_with_spin_orbit_eV": 1.74, "dimensions_of_bonding": 3, "is_polar": false, "nearest_neighbours_Å": {"Li–Br": 2.74, "Pu–Br": 2.87, "Tl–Br": 3.33}, "neighbours": {"Li": "6 Br (2 at 2.74, 2 at 2.79 and 2 at 2.81 Å) [LiBr₆ octahedron]", "Tl": "8 Br at 3.33 to 3.78 Å [1 more Br at 4.36 Å]", "Pu": "6 Br (2 at 2.87, 2 at 2.88 and 2 at 2.89 Å) [PuBr₆ octahedron]", "Br1": "1 Li at 2.79 Å, 1 Pu at 2.89 Å and 3 Tl (1 at 3.36, 1 at 3.57 and 1 at 3.68 Å)", "Br2": "1 Li at 2.81 Å, 1 Pu at 2.88 Å and 3 Tl (1 at 3.37, 1 at 3.55 and 1 at 3.78 Å)", "Br3": "1 Li at 2.74 Å, 1 Pu at 2.87 Å and 2 Tl at 3.33 and 3.35 Å"}, "lowest_mixture_of_other_formulas": [{"formula": "Tl2PuBr5", "space_group": "Pnma", "share_of_atoms": 0.8, "formation_energy_eV_per_atom": -1.531, "structure_is_from": "Alexandria"}, {"formula": "LiBr", "space_group": "P6_3mc", "share_of_atoms": 0.2, "formation_energy_eV_per_atom": -1.743, "structure_is_from": "the Materials Project"}], "energy_above_that_mixture_meV_per_atom": 28}, "notes_on_the_results": {"notes": ["Through its 6 Br, Li shares faces with 2 Tl, edges with 4 Tl, and corners with 2 Tl and 6 Pu. Through its 8 Br, Tl shares faces with 1 Li and 1 Pu, edges with 2 Li, 4 Tl and 2 Pu, and corners with 1 Li, 6 Tl and 1 Pu. Through its 6 Br, Pu shares faces with 2 Tl, edges with 4 Tl, and corners with 6 Li and 2 Tl.", "The LiBr in the mixture lies 7 meV per atom below its usual form, which is in space group Fm-3m (COD 9008664).", "The magnetic order is undecided, since the lowest states are too close to rank with confidence. The spins lie 7.5 Å or more apart and hardly couple, so they would be paramagnetic at all but the lowest temperatures.", "Occupations of the f shells' natural orbitals, out of 1 for each spin, with U = 1 eV on Pu: Pu, majority 1.00 × 3, 0.99 × 2, 0.07 × 2 and minority 0.04 × 2, 0.03, 0.01 × 3, 0.00. These 5f orbitals are found without spin–orbit coupling, which would mix them, so the real states are combinations of them.", "The electrons with a U may settle in several states, and this is the lowest that a search found in this cell.", "The band gap is direct, at Γ. Both edges of the gap belong to the majority spin. The conduction bands are as low at the zone-boundary point k = (0.5, 0, 0), to within 0.01 eV. Here k is in the reciprocal axes of the conventional cell."]}, "run_times": {"relaxation_and_ground_state": ["The learned potential PET-OMat, first guess at the structure, which DFT may not use (20 atoms): 10 s on 4 vCPUs (AMD EPYC).", "r²SCAN+U single point, 5 runs (20 atoms, spin-polarised): from 56 s (8 k-points, light settings) to 7.5 min (18 k-points) on 4 vCPUs (Intel Xeon), summing to 14 min.", "r²SCAN+U single point, 8 runs (spin-polarised, light settings): from 20 s (20 atoms, 18 k-points) to 50 s (40 atoms, 12 k-points) on 16 vCPUs (Intel Xeon), summing to 4.9 min.", "r²SCAN+U search for the lowest filling of the orbitals, 2 runs (20 atoms, 4 k-points, spin-polarised, light settings): 88 s to 6.3 min each on 4 vCPUs (Intel Xeon).", "r²SCAN+U relaxation, 5 runs (spin-polarised): from 4.3 min (20 atoms, 72 k-points, 2 steps) to 16 min (40 atoms, 36 k-points, 2 steps) on 16 vCPUs (Intel Xeon), summing to 38 min.", "r²SCAN+U single point with band energies, 3 runs (20 atoms, spin-polarised): from 59 s (12 k-points, bands at 19 k-points) to 2.8 min (72 k-points, bands at 71 k-points) on 16 vCPUs (Intel Xeon), summing to 5.2 min.", "r²SCAN+U+SOC single point with band energies, 2 runs (20 atoms, 12 k-points): 7.9 min (bands at 19 k-points) and 22 min (with a search for the band edges over many further k-points) on 16 vCPUs (Intel Xeon).", "Together these used 22 vCPU-hours."]}}